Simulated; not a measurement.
{"formula": "PtBi4", "space_group": "C2/c", "property": "Bader charges", "method": {"name": "r²SCAN+rVV10, with Bader's analysis of the density", "program": "our DFT code", "known_error": "In our tests on over 100 crystals, our DFT code's and VASP's mean charges of an element differed by 0.01 e in the median, and by about 0.3 e at most, in perchlorates, where our DFT code's match a calculation with all the electrons."}, "notes": ["Sites are numbered by element in the order of the structure's list, and are given only where an element's atoms differ by 0.05 e or more.", "A Bader charge is not an oxidation state: in a salt it's usually smaller, and in an alloy it also counts how the atoms share the space.", "Our own script averages the atoms' charges, and gives any maximum of the density on a bond between two like atoms of a non-metal or metalloid to those atoms.", "Electrons between the atoms, as in an electride, count as an atom's unless the density has a maximum there.", "The values leave out spin–orbit coupling."], "values": {"mean_charges_e": {"Pt": -0.92, "Bi": 0.23}, "charges_of_unlike_sites_e": {"Bi1": 0.34, "Bi2": 0.12}, "mean_basin_volumes_Å3": {"Pt": 24.8, "Bi": 32.0}}, "structure": {"cell": {"a": 6.549, "b": 12.928, "c": 7.348, "beta": 100.52}, "sites": [["Pt", "4e", 0, 0.0737, 0.25], ["Bi", "8f", 0.237, 0.4518, 0.4072], ["Bi", "8f", 0.2356, 0.2655, 0.7932]], "relaxed_in": "r²SCAN+rVV10", "starting_structure": "a calculated one from the Alexandria database"}, "ground_state": {"method": "r²SCAN+rVV10", "program": "our DFT code", "energy_above_hull_meV_per_atom": 81, "magnetic_order": "none"}, "run_times": {"this_property": ["Our DFT code, r²SCAN+rVV10 single point with Bader charges (10 atoms, 320 k-points): 31 s on 16 vCPUs (AMD EPYC)."]}}